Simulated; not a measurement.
{"formula": "C6H4N2S4", "space_group": "P2_1/c", "property": "orbital make-up of the electronic states", "method": {"name": "r²SCAN+rVV10, with Löwdin's projections of the states", "program": "our DFT code", "known_error": "In our tests on 61 crystals, our DFT code and VASP agreed within 0.05 eV on a centre and 1 point on a share nine times in ten, but another choice of orbitals often changes a share by 10 to 60% of itself, and typically moves a centre by 0.1 eV, or by 0.3 for an early metal's d and 0.7 for a metal's p."}, "notes": ["Our DFT code projects the states on free atoms' orbitals, made orthogonal by Löwdin's method, and our own script averages over energy, so counts and shares are approximate.", "A shell's centre is the mean energy of the middle 80% of its filled states, over all its element's atoms, and its marks are the means around their 10% and 90% points. Its count includes its share of the bonds, so a formally empty shell has one too.", "Energies are from the valence-band top, and states are counted down to −12 eV. A shell may have gaps between its marks, so its centre is a mean and needn't be a level. Weight in a distant band can pull a mark far out, and the centre too.", "The shares of the highest filled and the lowest empty state are means over any states that are degenerate with them. Those within 0.3 eV can differ, since a flatter band nearby can outweigh that state.", "The rest of the states lies in shells that aren't named, such as most elements' outer s, or in no orbital, as between the atoms.", "The remaining notes are on the crystal's structure and ground state.", "In a crystal of molecules, the gap in r²SCAN+rVV10 was typically 35 to 45% narrower than by G₀W₀ in our tests."], "caution": "Some of these results are doubtful; see the notes after them.", "values": {"filled_shells": {"C 2p": {"electrons_per_atom": 2.7, "centre_eV": -6.03, "lower_mark_eV": -9.9, "upper_mark_eV": -2.2}, "H 1s": {"electrons_per_atom": 0.6, "centre_eV": -7.67, "lower_mark_eV": -10.6, "upper_mark_eV": -4.8}, "N 2p": {"electrons_per_atom": 3.4, "centre_eV": -4.87, "lower_mark_eV": -9.9, "upper_mark_eV": -1.1}, "S 3p": {"electrons_per_atom": 3.8, "centre_eV": -4.59, "lower_mark_eV": -8.9, "upper_mark_eV": -1.5}}, "shares_within_0.3_eV_of_the_valence_band_top_percent": {"S 3p": 50, "N 2p": 25, "C 2p": 23, "the rest": 1}, "shares_within_0.3_eV_of_the_conduction_band_bottom_percent": {"C 2p": 50, "S 3p": 24, "N 2p": 14, "H 1s": 1, "the rest": 12}, "shares_of_the_highest_filled_state_percent": {"S 3p": 53, "C 2p": 25, "N 2p": 21, "the rest": 1}, "shares_of_the_lowest_empty_state_percent": {"C 2p": 49, "S 3p": 23, "N 2p": 14, "H 1s": 1, "the rest": 14}}, "structure": {"cell": {"a": 3.868, "b": 10.081, "c": 11.171, "beta": 101.03}, "sites": [["C", "4e", 0.0755, 0.1254, 0.138], ["C", "4e", 0.1268, 0.1242, 0.5991], ["C", "4e", 0.2851, 0.1723, 0.2385], ["H", "4e", 0.0056, 0.5228, 0.3748], ["H", "4e", 0.4048, 0.1146, 0.3175], ["N", "4e", 0.1051, 0.0048, 0.5568], ["S", "4e", 0.0845, 0.737, 0.4779], ["S", "4e", 0.3768, 0.1595, 0.7426]], "relaxed_in": "r²SCAN+rVV10", "starting_structure": "a measured one from the Crystallography Open Database"}, "ground_state": {"method": "r²SCAN+rVV10", "program": "our DFT code", "energy_above_hull_meV_per_atom": 351, "magnetic_order": "none"}, "notes_on_the_results": {"notes": ["What a shell has below the lowest energy that is counted, as in the 2s bands of N, O and F, is left out, so its count can be short. That limit may run through a band here, so the marks and centres of H 1s may depend on it."]}, "run_times": {"this_property": ["Our DFT code, r²SCAN+rVV10 single point with density of states (32 atoms, 63 k-points, 450-point k-mesh for the density of states): 35 s on 16 vCPUs (AMD EPYC)."]}}